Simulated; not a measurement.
{"formula": "VPd4Pt4", "space_group": "I4/mmm", "property": "magnetic ground state among collinear orders", "method": {"name": "r²SCAN", "program": "dft", "known_error": "On metals of V to Ni other than oxides and halides in our tests, it told rightly whether a magnet has a net moment or is an antiferromagnet in 82 of 96, made strong magnets' net moments 14% too large on average, and gave moments to 13 of 22 that have no magnetic order. Its competing phases and elements may have used any of our builds. Put on one zero, their energies agreed within 0.13 meV per atom in nine of ten, but about one magnetic run in fifty ended in another state."}, "notes": ["The values leave out spin–orbit coupling."], "values": {"magnetic_order": "none", "kind_of_order_is_decided_in_this_method": true, "net_moment_μB_per_formula_unit": 0.0}, "structure": {"cell": {"a": 8.282, "c": 3.884}, "sites": [["V", "2a", 0, 0, 0], ["Pd", "8i", 0.3288, 0, 0], ["Pt", "8h", 0.3387, 0.3387, 0]], "relaxed_in": "r²SCAN", "starting_structure": "a calculated one, made by putting other elements into a structure from the Materials Project or the Crystallography Open Database and relaxing it with the learned potential PET-OMat"}, "ground_state": {"method": "r²SCAN", "program": "dft", "energy_above_hull_meV_per_atom": 10}, "notes_on_the_results": {"notes": ["No lower state came from starting with parallel or opposed spins. The first, coarse run had moments, which died in the relaxation."]}}